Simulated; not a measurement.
{"formula": "CrTi2V3(PO4)6", "space_group": "P1", "property": "orbital make-up of the electronic states", "method": {"name": "r²SCAN+U (U = 1 eV on Cr, 1.4 eV on Ti and 1 eV on V), with Löwdin's projections of the states", "program": "our DFT code", "known_error": "In our tests on eleven compounds of Cr to Ni, VASP's U, which acts on other orbitals than our DFT code's, gave the d states 1 to 9 points more of the valence edge, in one made the lowest empty state another band's, and moved the d states' centre up by up to 0.4 eV and the anion's p down by up to 0.6 in the five where those were compared, while another choice of orbitals often changes a share by 10 to 60% of itself."}, "notes": ["Our DFT code projects the states on free atoms' orbitals, made orthogonal by Löwdin's method, and our own script averages over energy, so counts and shares are approximate.", "A shell's centre is the mean energy of the middle 80% of its filled states, over all its element's atoms, and its marks are the means around their 10% and 90% points. Its count includes its share of the bonds, so a formally empty shell has one too.", "What a shell has below the lowest energy that is counted, as in the 2s bands of N, O and F, is left out, so its count can be short.", "Energies are from the valence-band top, and states are counted down to −12 eV. A shell may have gaps between its marks, so its centre is a mean and needn't be a level. Weight in a distant band can pull a mark far out, and the centre too.", "The U lowers the filled states of the shell that it acts on and raises the empty ones, so these figures depend on its size.", "The shares of the highest filled and the lowest empty state are means over any states that are degenerate with them. Those within 0.3 eV can differ, since a flatter band nearby can outweigh that state.", "The rest of the states lies in shells that aren't named, such as most elements' outer s, or in no orbital, as between the atoms. Most metals' empty p shells aren't projected on, so their neighbours' counts and shares take in part of that weight.", "The remaining notes are on the crystal's structure and ground state.", "In our tests on oxides, the gap in r²SCAN with a U missed measured ones by 0.5 eV on average, and was about as often too wide as too narrow.", "r²SCAN+U can choose the wrong magnetic order, or give one to a crystal that really has none.", "With a U, an order of the d orbitals can distort a crystal far more than it really does."], "caution": "The crystal's structure or ground state is in some doubt; see the notes after the results.", "values": {"filled_shells": {"Cr 3d": {"electrons_per_atom": 4.0, "centre_eV": -3.28, "lower_mark_eV": -7.3, "upper_mark_eV": -1.2}, "Ti 3d": {"electrons_per_atom": 2.0, "centre_eV": -3.24, "lower_mark_eV": -8.2, "upper_mark_eV": -0.5}, "V 3d": {"electrons_per_atom": 3.1, "centre_eV": -2.42, "lower_mark_eV": -7.4, "upper_mark_eV": -0.1}, "P 3p": {"electrons_per_atom": 1.0, "centre_eV": -6.91, "lower_mark_eV": -8.1, "upper_mark_eV": -3.9}, "O 2p": {"electrons_per_atom": 5.0, "centre_eV": -4.72, "lower_mark_eV": -8.2, "upper_mark_eV": -2.2}}, "shares_within_0.3_eV_of_the_valence_band_top_percent": {"V 3d": 72, "O 2p": 22, "Ti 3d": 2, "P 3p": 1, "the rest": 3}, "shares_within_0.3_eV_of_the_conduction_band_bottom_percent": {"Ti 3d": 52, "V 3d": 36, "O 2p": 9, "P 3p": 1, "the rest": 2}, "shares_of_the_highest_filled_state_percent": {"V 3d": 69, "O 2p": 26, "P 3p": 1, "Ti 3d": 1, "the rest": 2}, "shares_of_the_lowest_empty_state_percent": {"Ti 3d": 79, "V 3d": 10, "O 2p": 7, "P 3p": 1, "Cr 3d": 1, "the rest": 2}, "other_spins_edge_below_the_valence_band_top_eV": 0.06, "other_spins_edge_above_the_conduction_band_bottom_eV": 0.08, "top_and_bottom_have_opposite_spins": false}, "structure": {"cell": {"a": 8.3, "b": 8.392, "c": 8.404, "alpha": 61.38, "beta": 61.97, "gamma": 61.95}, "sites": [["Cr", "1a", 0, 0, 0], ["Ti", "1a", 0.143, 0.1395, 0.1425], ["Ti", "1a", 0.6412, 0.6404, 0.6409], ["V", "1a", 0.2849, 0.2806, 0.2812], ["V", "1a", 0.4969, 0.5001, 0.5011], ["V", "1a", 0.7845, 0.7803, 0.7816], ["P", "1a", 0.0976, 0.683, 0.3884], ["P", "1a", 0.1831, 0.6021, 0.8927], ["P", "1a", 0.3898, 0.0971, 0.6858], ["P", "1a", 0.6012, 0.8882, 0.1818], ["P", "1a", 0.6855, 0.3887, 0.0993], ["P", "1a", 0.8906, 0.1829, 0.6003], ["O", "1a", 0.0334, 0.6392, 0.8145], ["O", "1a", 0.0459, 0.2, 0.3974], ["O", "1a", 0.0823, 0.8867, 0.2336], ["O", "1a", 0.141, 0.5301, 0.3171], ["O", "1a", 0.1415, 0.7561, 0.9624], ["O", "1a", 0.1962, 0.3991, 0.0487], ["O", "1a", 0.2357, 0.0776, 0.8891], ["O", "1a", 0.249, 0.646, 0.4648], ["O", "1a", 0.3192, 0.1372, 0.5306], ["O", "1a", 0.3888, 0.5841, 0.7411], ["O", "1a", 0.3946, 0.0413, 0.1975], ["O", "1a", 0.4596, 0.252, 0.6492], ["O", "1a", 0.5337, 0.313, 0.1363], ["O", "1a", 0.5448, 0.8946, 0.7029], ["O", "1a", 0.5825, 0.7336, 0.3861], ["O", "1a", 0.6423, 0.8153, 0.0309], ["O", "1a", 0.6454, 0.4563, 0.2538], ["O", "1a", 0.6995, 0.5455, 0.8971], ["O", "1a", 0.7366, 0.3865, 0.5805], ["O", "1a", 0.7531, 0.9618, 0.1461], ["O", "1a", 0.8183, 0.0296, 0.6379], ["O", "1a", 0.8915, 0.2352, 0.0801], ["O", "1a", 0.8926, 0.6984, 0.5416], ["O", "1a", 0.9616, 0.1438, 0.7546]], "relaxed_in": "r²SCAN+U (U = 1 eV on Cr, 1.4 eV on Ti and 1 eV on V)", "starting_structure": "a calculated one from the Materials Project"}, "ground_state": {"method": "r²SCAN+U", "program": "our DFT code", "energy_above_hull_meV_per_atom": 49, "magnetic_order": "ferrimagnetic", "kind_of_order_is_decided_in_this_method": false}, "notes_on_the_results": {"notes": ["The remaining notes are on the crystal's structure and ground state.", "The crystal's relaxation began in space group R3 with 36 atoms in the primitive cell, and didn't keep that symmetry.", "The magnetic order is undecided, since the lowest states are too close to rank with confidence.", "The electrons with a U may settle in several states, and this is the lowest that a search found in this cell."]}, "run_times": {"this_property": ["Our DFT code, r²SCAN+U single point with density of states (36 atoms, 4×4×4 k-mesh, 8×8×8 k-mesh for the density of states, spin-polarised): 11 min on 16 vCPUs (AMD EPYC)."]}}